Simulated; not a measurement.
{"formula": "SrSn5Te6", "space_group": "C2/m", "property": "spin–orbit splittings at the band edges", "method": {"name": "r²SCAN with spin–orbit coupling", "program": "dft", "known_error": "In our tests on 11 semiconductors with no atom heavier than tellurium, r²SCAN's split-off energies were typically 5% under the measured ones (in Carrier and Wei, arXiv:cond-mat/0403409), while its gaps are usually too narrow, and its spin splittings have had only one test against measurement (Sakano et al., arXiv:1205.3005)."}, "notes": ["The bands, and so the gap, were made self-consistent with spin–orbit coupling, with no atom moved.", "The crystal has an inversion, which with time reversal keeps every level twofold, so no band's spins are split.", "Coordinates of k are in the reciprocal axes of the conventional cell.", "The remaining notes are on the crystal's structure and ground state.", "Without spin–orbit coupling, a narrow gap in r²SCAN+rVV10 of a compound of Sb, Te, Hg or Tl can be too wide as well as too narrow.", "With spin–orbit coupling a gap in r²SCAN+rVV10 is usually too narrow, so it needn't be nearer the real one than the gap without."], "structure": {"cell": {"a": 7.846, "b": 13.583, "c": 7.837, "beta": 109.47}, "sites": [["Sr", "2a", 0, 0, 0], ["Sn", "2d", 0, 0.5, 0.5], ["Sn", "4g", 0, 0.3327, 0], ["Sn", "4h", 0, 0.1638, 0.5], ["Te", "4i", 0.2581, 0, 0.7485], ["Te", "8j", 0.2443, 0.3292, 0.745]], "relaxed_in": "r²SCAN+rVV10", "starting_structure": "a calculated one from the Alexandria database"}, "values": {"r²SCAN_gap_without_the_coupling_eV": 0.53, "r²SCAN_gap_with_the_coupling_eV": 0.38, "valence_top_at": "zone-boundary point k = (0, 1, 0)", "conduction_bottom_at": "zone-boundary point k = (0, 1, 0)", "valence_spin_splitting_meV": 0, "valence_spin_splitting_coefficient_α_eV_Å": 0, "conduction_spin_splitting_meV": 0, "conduction_spin_splitting_coefficient_α_eV_Å": 0}, "ground_state": {"method": "r²SCAN+rVV10", "program": "dft", "energy_above_hull_meV_per_atom": 29, "magnetic_order": "none"}, "notes_on_the_results": {"notes": ["Without the coupling, the conduction edge at the zone-boundary point k = (0, 1, 0) has three levels within 275 meV. With it, the second pair of levels there lies 341 meV higher than the first, and the third 448 meV higher. The closest fit to one threefold level has a split-off energy of 314 meV. That doesn't count as a value, since without the coupling another level lies only 135 meV beyond them, and may be among those pairs.", "Without the coupling, the valence edge isn't a threefold level that lies clear of the other bands, so it gets no split-off energy."]}, "run_times": {"this_property": ["r²SCAN single point (12 atoms, 3×3×3 k-mesh): 9 s on 4 vCPUs (AMD EPYC).", "r²SCAN single point (12 atoms, 5×5×5 k-mesh): 8 s on 16 vCPUs (AMD EPYC).", "r²SCAN single point with band energies, 2 runs (12 atoms, 4×4×4 k-mesh): 10 s (bands at 45 k-points) and 18 s (bands at 95 k-points) on 16 vCPUs (AMD EPYC).", "r²SCAN+SOC single point with band energies (12 atoms, 36 k-points, with a search for the band edges over many further k-points): 19 s on 16 vCPUs (AMD EPYC).", "Together these used 15 vCPU-minutes."]}}